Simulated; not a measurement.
{"formula": "Sr2AgIn5", "space_group": "Cmcm", "property": "orbital make-up of the electronic states", "method": {"name": "r²SCAN, with Löwdin's projections of the states", "program": "our DFT code", "known_error": "In our tests on 61 crystals, our DFT code and VASP agreed within 0.05 eV on a centre and 1 point on a share nine times in ten, but another choice of orbitals often changes a share by 10 to 60% of itself, and typically moves a centre by 0.1 eV, or by 0.3 for an early metal's d and 0.7 for a metal's p."}, "notes": ["Our DFT code projects the states on free atoms' orbitals, made orthogonal by Löwdin's method, and our own script averages over energy, so counts and shares are approximate.", "A shell's centre is the mean energy of the middle 80% of its filled states, over all its element's atoms, and its marks are the means around their 10% and 90% points. Its count includes its share of the bonds, so a formally empty shell has one too.", "Energies are from the Fermi level, and states are counted down to −12 eV, or −17 for In 5s and In 5p. A shell may have gaps between its marks, so its centre is a mean and needn't be a level. Weight in a distant band can pull a mark far out, and the centre too.", "Densities of states are of both spins, and are converged to about 5%, except beside narrow peaks and in dips. Those at the Fermi level are averaged over about 0.1 eV, so beside a steep edge they take in its tail.", "The rest of the states lies in shells that aren't named, such as most elements' outer s, or in no orbital, as between the atoms. Most metals' empty p shells aren't projected on, so their neighbours' counts and shares take in part of that weight.", "The empty d shell of Sr is projected on for the shares, and not for the counts.", "The d shell of Sr is wide enough to take in part of the neighbours' states, so its weight at the Fermi level can be too high.", "These states are calculated without spin–orbit coupling, which would split In 5p."], "values": {"filled_shells": {"Ag 4d": {"electrons_per_atom": 9.8, "centre_eV": -5.02, "lower_mark_eV": -5.5, "upper_mark_eV": -4.5}, "In 5s": {"electrons_per_atom": 1.2, "centre_eV": -5.56, "lower_mark_eV": -8.4, "upper_mark_eV": -1.8}, "In 5p": {"electrons_per_atom": 2.3, "centre_eV": -2.72, "lower_mark_eV": -6.7, "upper_mark_eV": -0.6}}, "states_at_the_fermi_level_per_eV_per_atom": 0.39, "mean_states_per_eV_per_atom_in_ranges_from_the_fermi_level": {"−1.5 to 0 eV": 0.42, "−0.3 to 0 eV": 0.39, "0 to 0.3 eV": 0.36, "0 to 1.5 eV": 0.42}, "shares_at_the_fermi_level_percent": {"In 5p": 50, "Sr 4d": 28, "In 5s": 9, "Ag 4d": 1, "the rest": 12}, "states_at_the_fermi_level_per_eV_per_atom_of_its_element": {"Sr 4d": 0.43, "Ag 4d": 0.029, "In 5s": 0.054, "In 5p": 0.31}}, "structure": {"cell": {"a": 4.794, "b": 18.484, "c": 10.25}, "sites": [["Sr", "4a", 0, 0, 0], ["Sr", "4c", 0, 0.197, 0.25], ["Ag", "4c", 0, 0.554, 0.25], ["In", "4c", 0, 0.4067, 0.25], ["In", "8f", 0, 0.1926, 0.6043], ["In", "8f", 0, 0.3575, 0.5325]], "relaxed_in": "r²SCAN", "starting_structure": "a calculated one from the Alexandria database"}, "ground_state": {"method": "r²SCAN", "program": "our DFT code", "energy_above_hull_meV_per_atom": 56, "magnetic_order": "none"}, "notes_on_the_results": {"notes": ["Within 1.5 eV of the Fermi level the density of states, per eV and atom and averaged over about 0.1 eV, is highest (0.58) at the upper end of that range. Within 1.5 eV of the Fermi level it is lowest (0.27) at −0.35 eV."]}, "run_times": {"this_property": ["Our DFT code, r²SCAN single point with density of states, 2 runs (16 atoms, 256 k-points, 1,372-point k-mesh for the density of states): 2.6 to 3.3 min each on 16 vCPUs (Intel Xeon).", "Of these, the runs added for the analysis of the shells (methods run: r²SCAN) used 42 vCPU-minutes.", "Of these, the runs added for the analysis of the Fermi level (methods run: r²SCAN) used 53 vCPU-minutes.", "A calculation may also rest on runs that weren't added for it."]}}